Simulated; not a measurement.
{"formula": "KCr3O8", "space_group": "C2/m", "property": "magnetocrystalline anisotropy and orbital moments", "method": {"name": "r²SCAN with spin–orbit coupling, in the projected form, by second variation", "program": "dft", "known_error": "On insulators with first-row d³ or high-spin d⁵ ions in our tests, it missed the measured anisotropy by up to 0.35 meV per magnetic atom. On eight of those in the DFT code, second variation missed by up to 0.13 meV, which was half of that crystal's measured value, and gave the wrong sign for one with a tiny anisotropy. r²SCAN has no unique form for spins that can tilt. On 60 random magnets with small cells, in the DFT code but with older PAW data and coarser k-meshes, the spin–orbit part in its multicollinear form, which we trust less, differed from the projected form's by a median of 21%, and had the other sign for 6. In the projected form, second variation came within 10% of self-consistent runs for 56 of the 58 of those that had both."}, "notes": ["These values belong to the calculated collinear order, which may well not be the real one, and another order would have others.", "In the calculated order, spins are opposed in half of the Cr1–Cr1 pairs at 5.07 Å and in all at 5.45 Å. An element's sites are numbered as they come in the structure. The real crystal's pattern can be another.", "The anisotropy is for 0 K, and includes the dipolar energy. We haven't tested the orbital moments against measurements.", "The remaining notes are on the crystal's structure and ground state.", "In our tests on oxides, the gap in r²SCAN with a U missed measured ones by 0.5 eV on average, and was about as often too wide as too narrow.", "r²SCAN+U can choose the wrong magnetic order, or give one to a crystal that really has none."], "caution": "Some of these results are doubtful; see the notes after them.", "structure": {"cell": {"a": 8.557, "b": 5.449, "c": 7.655, "beta": 95.12}, "sites": [["K", "2a", 0, 0, 0], ["Cr", "2c", 0, 0, 0.5], ["Cr", "4i", 0.374, 0, 0.7043], ["O", "4i", 0.2258, 0, 0.5537], ["O", "4i", 0.3167, 0, 0.897], ["O", "8j", 0.0179, 0.2489, 0.3183]], "relaxed_in": "r²SCAN+U (U = 1 eV on Cr)", "starting_structure": "a measured one from the Crystallography Open Database"}, "values": {"anisotropy_constant_MJ_per_m3": 0.046, "anisotropy_energy_meV_per_magnetic_atom": 0.051, "easy_axis": "[−0.42 0.16 1]", "hard_axis": "[0.17 1 0.03]", "direction_is_clear_of_the_known_error": false, "orbital_moments_μB": {"spins along [−0.42 0.16 1]": {"Cr1": -0.029}, "spins along [1 −0.43 0.63]": {"Cr1": -0.027}}}, "ground_state": {"method": "r²SCAN+U", "program": "dft", "energy_above_hull_meV_per_atom": 0, "magnetic_order": "antiferromagnetic"}, "notes_on_the_results": {"notes": ["Spin–orbit coupling is added to the collinear state by second variation. In r²SCAN the spin moments within atomic spheres are Cr1 ±2.25, Cr2 ±0.05 μB. This calculation leaves out the U, so its moments and gap differ from the ground state's. Without spin–orbit coupling, and on a rough k-mesh, the gap is about 1.6 eV.", "The easiest direction comes out as [−0.42 0.16 1]. Spins along [1 −0.43 0.63] cost 0.051 meV per magnetic atom more, and along [0.17 1 0.03], the hardest, 0.084. The barrier between the first two is K = 0.046 MJ/m³. In our tests on insulators semilocal functionals have missed by as much as this K, so which direction is easiest is in some doubt. The order has less symmetry than the crystal, and this is for the domain whose spins are reversed by the shortest step along [110] and kept by that along [1 −1 0].", "In meV per magnetic atom, the energy along [1 −0.43 0.63] less that along [−0.42 0.16 1] is made of +0.053 from spin–orbit coupling in second variation and −0.001 from the dipolar fields between the atoms (without a sample's shape). Half the change in each element's spin–orbit energy is K +0.000, Cr +0.055, O −0.001. That splits what two elements cause together equally between them, and would add up to the first part if second order were exact.", "Orbital moments are means over a site's atoms, projected on orthogonalised (Löwdin) atomic orbitals, in second variation, and positive where parallel to the atom's spin.", "The dipolar part is summed over the spin density of the run without spin–orbit coupling. It leaves out each atom's field on itself, taking an atom to be all the points that lie nearest to it.", "In its projected form, r²SCAN sees the spin density only along the direction that is being tested, so a tilt of the spins away from that direction has no exchange field.", "The finest k-mesh has 256 points, with a smearing of 0.05 eV. The directions are compared by their free energies at that smearing. The PAW data and the cutoff, of 594 eV, are the defaults of the DFT code."]}, "run_times": {"this_property": ["r²SCAN single point (24 atoms, 32 k-points, spin-polarised): 52 s on 4 vCPUs (Intel Xeon).", "NumPy and SciPy, dipolar sum over the spin density: 26 s on 4 vCPUs (Intel Xeon).", "r²SCAN single point with force-theorem magnetic anisotropy, continued from the converged state, 2 runs (24 atoms, 32 k-points, spin-polarised): 3.6 min and 14 min (256-point k-mesh for the non-self-consistent bands) on 4 vCPUs (Intel Xeon).", "Together these used 75 vCPU-minutes."]}}